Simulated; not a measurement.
{"material": "amorphous Be₀.₆P₀.₄O₁.₆ on SiGe₃", "family": "amorphous insulators on silicon, germanium and other cubic channels", "design": {"channel": "SiGe3", "host": "Be", "guest": "P", "share": 0.4, "nitrogen": 0}, "what": "one periodic stack of amorphous Be₀.₆P₀.₄O₁.₆ and SiGe₃(001), with two interfaces", "formula": "Be33Ge64O104P22Si24", "method": "A stack is periodic, with two abrupt interfaces on SiGe₃(001), and has no native oxide, interlayer, hydrogen or fixed charge. The insulator has just enough extra anions to take the electrons of the faces' cut bonds. The channel is an unstrained, ordered cell of eight atoms, and not a random alloy. The insulator was melted and quenched between the faces by the learned potential PET-MAD, with every mass set to 25 u, under restraints that keep the channel whole, its back bonds free of anions, the anions apart and the film unpolarised. Then r²SCAN relaxed it for up to about eight steps at one k-point, with the channel's inner planes held, and lined up the two sides by the potentials at their atoms. The insulator's edges are medians over 6 cells of the glass alone, which PET-MAD quenched and r²SCAN relaxed. They are from PBE0 with 1/ε∞ of exact exchange, in one snapshot of PET-MAD's zero-point and 300 K vibrations. The channel's edges are HSE06's at r²SCAN's lattice, with the valence edge raised as spin–orbit coupling raises r²SCAN's. The code is our DFT code, but for the channel's lattice and spin–orbit shift and the glass's ε∞, which are VASP's.", "check_against_measurements": {"summary": "This method failed its check, against internal photoemission from one group on 12 channels and photoemission from seven groups on silicon. Between channels, a change in the insulator's conduction edge over the channel's valence edge was 0.68 eV off (root mean square), where 0.5 was allowed and predicting no change gives 0.70. A change of insulator was 0.69 eV off for electrons, against 0.64, and 0.87 for holes, against 0.92. Without silica, both were about twice as far off as predicting no change. Against internal photoemission, the conduction edges of insulators other than silica lay 0.5 eV too low on silicon, on average, and 0.5 eV too high on germanium. Barriers for holes were 0.7 eV too high on average, and Al₂O₃'s and HfO₂'s on silicon 0.9 to 2.3 eV too high. Nine of the alloy channels weren't compared, SiGe among them. The channel's gap, which the barrier for electrons subtracts, is unchecked, as are the density, the permittivity and the bonds.", "properties": {}}, "caveats": ["The potential feels no long-range field, and it sets where the ions near the interface end up, and so the interface's dipole. Melting eight pairs again in r²SCAN moved their mean barriers by up to 0.7 eV, and the standard errors leave that out.", "A stack has a gap if r²SCAN gives it over 0.3 eV at its one k-point. The others are averaged in, and the mean is unsound if they are the majority.", "By our own rule, a cell is partly crystallised if its cations' strongest Bragg peak is over half a perfect crystal's. Glassy ones have 0.15 to 0.4 of it, and some lie between.", "The hybrid's gaps of these glasses can miss those of real films by about 2 eV either way. Silica's is 9.9 eV against a measured 8.9 (Afanas'ev and Stesmans, 2000)."], "this_stack": {"electron_barrier_ev": 4.549, "hole_barrier_ev": 4.125, "r2scan_gap_at_one_k_point_ev": 1.109}, "mean_of_all_stacks": {"electron_barrier_ev": 4.428, "hole_barrier_ev": 4.246, "percent_with_a_gap": 80.0}, "partly_crystallised": false, "strongest_bragg_peak_of_the_cations": 0.211, "mean_atom_of_the_channel_faces": {"bonds_to_insulator_anions": 2.062, "bonds_to_insulator_cations": 0.125, "bonds_along_the_face": 0.0, "share_with_under_four_bonds": 0.0}, "largest_force_left_ev_angstrom": 0.068, "quench_ps": 13.8, "structure_from_learned_potential": {"lattice_angstrom": [[11.229, 0.0, 0.0], [0.0, 11.229, 0.0], [0.0, 0.0, 32.878]], "sites_fractional": [["Ge", 0.0328, 0.0186, 0.4278], ["Ge", 0.2656, 0.2639, 0.4319], ["Ge", 0.006, 0.4822, 0.4154], ["Ge", 0.2907, 0.7722, 0.4347], ["Ge", 0.5015, 0.9799, 0.4196], ["Ge", 0.7933, 0.2776, 0.4302], ["Ge", 0.4913, 0.4732, 0.4302], ["Ge", 0.7476, 0.7689, 0.4159], ["Ge", 0.3788, 0.1312, 0.3866], ["Ge", 0.3812, 0.6209, 0.3885], ["Ge", 0.879, 0.1219, 0.3865], ["Ge", 0.879, 0.6249, 0.3815], ["Si", 0.1467, 0.3689, 0.3803], ["Si", 0.1435, 0.8744, 0.3881], ["Si", 0.6411, 0.3773, 0.3871], ["Si", 0.6252, 0.8791, 0.3717], ["Si", 0.2545, 0.0019, 0.3437], ["Si", 0.256, 0.5051, 0.3421], ["Si", 0.756, 0.0077, 0.34], ["Si", 0.7486, 0.5016, 0.3418], ["Ge", 0.0052, 0.2491, 0.3425], ["Ge", 0.0094, 0.759, 0.3436], ["Ge", 0.5085, 0.2554, 0.3442], ["Ge", 0.4955, 0.744, 0.3401], ["Ge", 0.1264, 0.1236, 0.2988], ["Ge", 0.3736, 0.3764, 0.2988], ["Ge", 0.1264, 0.6236, 0.2988], ["Ge", 0.3736, 0.8764, 0.2988], ["Ge", 0.6264, 0.1236, 0.2988], ["Ge", 0.8736, 0.3764, 0.2988], ["Ge", 0.6264, 0.6236, 0.2988], ["Ge", 0.8736, 0.8764, 0.2988], ["Ge", 0.0014, 0.9986, 0.2552], ["Ge", 0.2486, 0.2514, 0.2552], ["Ge", 0.0014, 0.4986, 0.2552], ["Ge", 0.2486, 0.7514, 0.2552], ["Ge", 0.5014, 0.9986, 0.2552], ["Ge", 0.7486, 0.2514, 0.2552], ["Ge", 0.5014, 0.4986, 0.2552], ["Ge", 0.7486, 0.7514, 0.2552], ["Ge", 0.3736, 0.1236, 0.2125], ["Ge", 0.3736, 0.6236, 0.2125], ["Ge", 0.8736, 0.1236, 0.2125], ["Ge", 0.8736, 0.6236, 0.2125], ["Si", 0.1264, 0.3764, 0.2125], ["Si", 0.1264, 0.8764, 0.2125], ["Si", 0.6264, 0.3764, 0.2125], ["Si", 0.6264, 0.8764, 0.2125], ["Si", 0.2486, 0.9986, 0.1708], ["Si", 0.2486, 0.4986, 0.1708], ["Si", 0.7486, 0.9986, 0.1708], ["Si", 0.7486, 0.4986, 0.1708], ["Ge", 0.0014, 0.2514, 0.1708], ["Ge", 0.0014, 0.7514, 0.1708], ["Ge", 0.5014, 0.2514, 0.1708], ["Ge", 0.5014, 0.7514, 0.1708], ["Ge", 0.1264, 0.1236, 0.1281], ["Ge", 0.3736, 0.3764, 0.1281], ["Ge", 0.1264, 0.6236, 0.1281], ["Ge", 0.3736, 0.8764, 0.1281], ["Ge", 0.6264, 0.1236, 0.1281], ["Ge", 0.8736, 0.3764, 0.1281], ["Ge", 0.6264, 0.6236, 0.1281], ["Ge", 0.8736, 0.8764, 0.1281], ["Ge", 0.9994, 0.0025, 0.084], ["Ge", 0.2587, 0.2429, 0.085], ["Ge", 0.0074, 0.497, 0.0849], ["Ge", 0.2523, 0.7488, 0.084], ["Ge", 0.5105, 0.9977, 0.0831], ["Ge", 0.7485, 0.2462, 0.083], ["Ge", 0.5017, 0.5025, 0.0815], ["Ge", 0.757, 0.7404, 0.0841], ["Ge", 0.3928, 0.1323, 0.0394], ["Ge", 0.3699, 0.6269, 0.0364], ["Ge", 0.862, 0.1081, 0.0382], ["Ge", 0.8882, 0.6176, 0.0393], ["Si", 0.1328, 0.3678, 0.0459], ["Si", 0.14, 0.8894, 0.0451], ["Si", 0.6399, 0.3829, 0.0407], ["Si", 0.6391, 0.8682, 0.0429], ["Si", 0.2824, 0.9886, 0.0034], ["Si", 0.2571, 0.471, 0.0011], ["Si", 0.7773, 0.9458, 0.9952], ["Si", 0.7905, 0.47, 0.9984], ["Ge", 0.9877, 0.2585, 0.0062], ["Ge", 0.0124, 0.7714, 0.003], ["Ge", 0.4982, 0.2862, 0.9947], ["Ge", 0.4906, 0.7798, 0.9981], ["Be", 0.8879, 0.9355, 0.5648], ["O", 0.593, 0.4529, 0.7504], ["O", 0.7903, 0.3307, 0.7424], ["O", 0.2603, 0.4175, 0.6239], ["Be", 0.466, 0.4803, 0.7241], ["O", 0.3928, 0.8886, 0.4424], ["O", 0.5489, 0.5409, 0.555], ["O", 0.9721, 0.12, 0.6296], ["Be", 0.4053, 0.4108, 0.806], ["P", 0.7807, 0.7525, 0.6232], ["O", 0.1692, 0.4746, 0.9585], ["O", 0.1184, 0.7231, 0.9615], ["O", 0.1684, 0.8582, 0.5316], ["O", 0.2513, 0.1014, 0.7936], ["O", 0.7293, 0.45, 0.8035], ["Be", 0.8043, 0.2541, 0.7041], ["Be", 0.0663, 0.923, 0.8815], ["Be", 0.2093, 0.806, 0.7391], ["Be", 0.7336, 0.3352, 0.5107], ["Be", 0.0424, 0.8846, 0.5065], ["O", 0.0508, 0.7808, 0.4678], ["P", 0.5044, 0.7186, 0.822], ["Be", 0.3454, 0.6157, 0.7636], ["O", 0.5981, 0.3462, 0.52], ["O", 0.2251, 0.055, 0.9633], ["O", 0.8981, 0.8694, 0.9849], ["Be", 0.2977, 0.3013, 0.5276], ["O", 0.3276, 0.6989, 0.9317], ["P", 0.226, 0.7378, 0.5287], ["O", 0.0166, 0.6873, 0.7988], ["O", 0.8368, 0.3208, 0.666], ["Be", 0.8299, 0.5583, 0.5192], ["O", 0.1213, 0.1536, 0.4322], ["O", 0.3401, 0.2931, 0.8181], ["O", 0.0846, 0.8532, 0.7199], ["P", 0.1652, 0.9886, 0.7982], ["P", 0.6826, 0.8876, 0.4764], ["O", 0.1037, 0.5695, 0.4496], ["P", 0.8164, 0.8154, 0.8703], ["P", 0.0268, 0.972, 0.7253], ["O", 0.801, 0.8936, 0.4494], ["O", 0.7722, 0.122, 0.7013], ["O", 0.1384, 0.5047, 0.8083], ["Be", 0.0832, 0.1389, 0.6549], ["O", 0.9252, 0.5039, 0.8435], ["Be", 0.4846, 0.3246, 0.6537], ["O", 0.8909, 0.3709, 0.9861], ["O", 0.6222, 0.257, 0.7862], ["O", 0.2318, 0.8883, 0.7793], ["O", 0.6368, 0.7645, 0.4582], ["O", 0.4044, 0.251, 0.6255], ["O", 0.9379, 0.8684, 0.8745], ["O", 0.7479, 0.7924, 0.9087], ["O", 0.6898, 0.9666, 0.9586], ["O", 0.2377, 0.2323, 0.4877], ["Be", 0.2603, 0.4041, 0.7381], ["P", 0.3978, 0.72, 0.6866], ["Be", 0.655, 0.1281, 0.7966], ["O", 0.9297, 0.8523, 0.5316], ["O", 0.4292, 0.4151, 0.6842], ["O", 0.586, 0.0664, 0.8309], ["P", 0.6875, 0.3646, 0.7689], ["O", 0.2063, 0.6626, 0.7582], ["Be", 0.6341, 0.8403, 0.6861], ["O", 0.1194, 0.6594, 0.6156], ["Be", 0.1381, 0.1343, 0.4793], ["O", 0.7332, 0.5318, 0.9604], ["O", 0.6201, 0.3072, 0.6515], ["O", 0.12, 0.6396, 0.5218], ["Be", 0.052, 0.4589, 0.8416], ["O", 0.8917, 0.0692, 0.5625], ["O", 0.3874, 0.6926, 0.8018], ["O", 0.5632, 0.9319, 0.8924], ["O", 0.322, 0.4336, 0.9048], ["O", 0.3862, 0.4076, 0.5267], ["Be", 0.4439, 0.4173, 0.9337], ["O", 0.5222, 0.3022, 0.9429], ["O", 0.3774, 0.8911, 0.9888], ["P", 0.0031, 0.5919, 0.6221], ["O", 0.507, 0.6806, 0.8673], ["Be", 0.3044, 0.4602, 0.6665], ["O", 0.8883, 0.9482, 0.7264], ["O", 0.0071, 0.5207, 0.661], ["O", 0.3889, 0.3618, 0.4422], ["O", 0.2989, 0.7239, 0.4883], ["O", 0.0604, 0.0145, 0.4829], ["O", 0.4275, 0.6261, 0.7211], ["O", 0.5173, 0.5331, 0.9203], ["P", 0.1982, 0.4761, 0.9121], ["O", 0.6917, 0.5027, 0.8782], ["O", 0.5987, 0.9916, 0.4645], ["O", 0.7485, 0.814, 0.6625], ["O", 0.9464, 0.2844, 0.5769], ["O", 0.0615, 0.2087, 0.9598], ["O", 0.9114, 0.3823, 0.4405], ["O", 0.7673, 0.1913, 0.6093], ["P", 0.0425, 0.6524, 0.4817], ["P", 0.5141, 0.4516, 0.5222], ["Be", 0.4704, 0.6743, 0.918], ["O", 0.3089, 0.8056, 0.7051], ["P", 0.7637, 0.0183, 0.7304], ["O", 0.7367, 0.9095, 0.844], ["O", 0.1592, 0.6041, 0.8977], ["O", 0.1121, 0.4008, 0.8849], ["Be", 0.877, 0.411, 0.5722], ["O", 0.9619, 0.5242, 0.5852], ["O", 0.5046, 0.4724, 0.8288], ["P", 0.7422, 0.3158, 0.6326], ["O", 0.0519, 0.0199, 0.7705], ["O", 0.7573, 0.6575, 0.538], ["P", 0.2303, 0.2405, 0.7979], ["O", 0.0275, 0.5381, 0.742], ["O", 0.8199, 0.7056, 0.8435], ["O", 0.2011, 0.1837, 0.903], ["O", 0.8, 0.8466, 0.5895], ["O", 0.9072, 0.6961, 0.6312], ["Be", 0.6389, 0.8663, 0.9287], ["O", 0.7022, 0.8837, 0.5209], ["O", 0.8219, 0.4268, 0.5276], ["O", 0.0503, 0.0222, 0.9173], ["O", 0.6077, 0.6631, 0.7989], ["O", 0.0646, 0.07, 0.6972], ["O", 0.7541, 0.0601, 0.7742], ["Be", 0.1533, 0.2689, 0.8721], ["O", 0.2951, 0.6979, 0.5656], ["Be", 0.7878, 0.482, 0.8471], ["O", 0.7591, 0.4142, 0.6023], ["O", 0.6862, 0.6637, 0.6111], ["O", 0.2514, 0.2582, 0.5689], ["O", 0.5465, 0.7606, 0.948], ["O", 0.2065, 0.2881, 0.7558], ["P", 0.2755, 0.2836, 0.6142], ["O", 0.3428, 0.6507, 0.6499], ["Be", 0.6615, 0.6114, 0.5679], ["O", 0.7549, 0.2377, 0.4782], ["Be", 0.0802, 0.505, 0.6995], ["Be", 0.2556, 0.6637, 0.6108], ["O", 0.3629, 0.467, 0.7638], ["O", 0.6642, 0.9326, 0.7204], ["O", 0.1232, 0.2557, 0.8269], ["Be", 0.6611, 0.521, 0.9228], ["O", 0.5276, 0.5243, 0.4802], ["O", 0.1233, 0.9826, 0.8408], ["P", 0.0952, 0.5976, 0.7764], ["P", 0.1981, 0.7256, 0.9229], ["Be", 0.8026, 0.7885, 0.5391], ["O", 0.5134, 0.7826, 0.6754], ["O", 0.2097, 0.4649, 0.7009], ["P", 0.9017, 0.1681, 0.5938], ["Be", 0.5994, 0.5252, 0.7978], ["O", 0.1905, 0.2088, 0.6409], ["O", 0.525, 0.8592, 0.821], ["P", 0.6017, 0.9451, 0.8495], ["O", 0.9187, 0.6075, 0.4871], ["P", 0.1309, 0.1143, 0.9349], ["Be", 0.9251, 0.6362, 0.8282], ["O", 0.1696, 0.8267, 0.8956], ["O", 0.3767, 0.4032, 0.9848], ["Be", 0.5526, 0.5266, 0.8698]]}, "structure_after_r2scan": {"lattice_angstrom": [[11.229, 0.0, 0.0], [0.0, 11.229, 0.0], [0.0, 0.0, 32.878]], "sites_fractional": [["Ge", 0.0249, 0.0161, 0.4259], ["Ge", 0.2594, 0.2583, 0.4307], ["Ge", 0.9976, 0.4772, 0.4156], ["Ge", 0.2814, 0.7686, 0.4333], ["Ge", 0.4948, 0.9737, 0.4185], ["Ge", 0.7846, 0.2762, 0.4288], ["Ge", 0.4849, 0.467, 0.4297], ["Ge", 0.7429, 0.7648, 0.4148], ["Ge", 0.376, 0.1275, 0.3866], ["Ge", 0.3756, 0.6165, 0.3896], ["Ge", 0.871, 0.1192, 0.3866], ["Ge", 0.8749, 0.6217, 0.3817], ["Si", 0.1406, 0.3678, 0.3806], ["Si", 0.1363, 0.8716, 0.3881], ["Si", 0.6367, 0.3778, 0.3865], ["Si", 0.6216, 0.8755, 0.3712], ["Si", 0.2522, 0.9985, 0.3434], ["Si", 0.2524, 0.5022, 0.3419], ["Si", 0.7527, 0.0045, 0.3393], ["Si", 0.7457, 0.4999, 0.3411], ["Ge", 0.0013, 0.2459, 0.3424], ["Ge", 0.006, 0.7559, 0.3432], ["Ge", 0.5058, 0.2533, 0.3438], ["Ge", 0.4914, 0.7395, 0.34], ["Ge", 0.1264, 0.1236, 0.2988], ["Ge", 0.3736, 0.3764, 0.2988], ["Ge", 0.1264, 0.6236, 0.2988], ["Ge", 0.3736, 0.8764, 0.2988], ["Ge", 0.6264, 0.1236, 0.2988], ["Ge", 0.8736, 0.3764, 0.2988], ["Ge", 0.6264, 0.6236, 0.2988], ["Ge", 0.8736, 0.8764, 0.2988], ["Ge", 0.0014, 0.9986, 0.2552], ["Ge", 0.2486, 0.2514, 0.2552], ["Ge", 0.0014, 0.4986, 0.2552], ["Ge", 0.2486, 0.7514, 0.2552], ["Ge", 0.5014, 0.9986, 0.2552], ["Ge", 0.7486, 0.2514, 0.2552], ["Ge", 0.5014, 0.4986, 0.2552], ["Ge", 0.7486, 0.7514, 0.2552], ["Ge", 0.3736, 0.1236, 0.2125], ["Ge", 0.3736, 0.6236, 0.2125], ["Ge", 0.8736, 0.1236, 0.2125], ["Ge", 0.8736, 0.6236, 0.2125], ["Si", 0.1264, 0.3764, 0.2125], ["Si", 0.1264, 0.8764, 0.2125], ["Si", 0.6264, 0.3764, 0.2125], ["Si", 0.6264, 0.8764, 0.2125], ["Si", 0.2486, 0.9986, 0.1708], ["Si", 0.2486, 0.4986, 0.1708], ["Si", 0.7486, 0.9986, 0.1708], ["Si", 0.7486, 0.4986, 0.1708], ["Ge", 0.0014, 0.2514, 0.1708], ["Ge", 0.0014, 0.7514, 0.1708], ["Ge", 0.5014, 0.2514, 0.1708], ["Ge", 0.5014, 0.7514, 0.1708], ["Ge", 0.1264, 0.1236, 0.1281], ["Ge", 0.3736, 0.3764, 0.1281], ["Ge", 0.1264, 0.6236, 0.1281], ["Ge", 0.3736, 0.8764, 0.1281], ["Ge", 0.6264, 0.1236, 0.1281], ["Ge", 0.8736, 0.3764, 0.1281], ["Ge", 0.6264, 0.6236, 0.1281], ["Ge", 0.8736, 0.8764, 0.1281], ["Ge", 0.9933, 0.0065, 0.0844], ["Ge", 0.2536, 0.2469, 0.0852], ["Ge", 0.0008, 0.5013, 0.0852], ["Ge", 0.2467, 0.7529, 0.0844], ["Ge", 0.5051, 0.0015, 0.0836], ["Ge", 0.7437, 0.2486, 0.0834], ["Ge", 0.4953, 0.5057, 0.0819], ["Ge", 0.7513, 0.744, 0.0841], ["Ge", 0.3837, 0.1333, 0.0393], ["Ge", 0.3584, 0.6282, 0.0362], ["Ge", 0.8524, 0.1091, 0.0379], ["Ge", 0.8781, 0.619, 0.0387], ["Si", 0.1215, 0.3678, 0.0463], ["Si", 0.1292, 0.8901, 0.0453], ["Si", 0.6287, 0.383, 0.0414], ["Si", 0.6268, 0.8683, 0.0433], ["Si", 0.2691, 0.9915, 0.0044], ["Si", 0.2435, 0.4719, 0.0019], ["Si", 0.7622, 0.9466, 0.9958], ["Si", 0.7753, 0.4714, 0.999], ["Ge", 0.9742, 0.2615, 0.0067], ["Ge", 0.9985, 0.7748, 0.0039], ["Ge", 0.486, 0.2887, 0.9949], ["Ge", 0.4743, 0.7828, 0.9987], ["Be", 0.8656, 0.9295, 0.5646], ["O", 0.5653, 0.4517, 0.7513], ["O", 0.767, 0.3407, 0.7412], ["O", 0.234, 0.3897, 0.626], ["Be", 0.4387, 0.4754, 0.7237], ["O", 0.3802, 0.888, 0.4404], ["O", 0.5332, 0.534, 0.5551], ["O", 0.9516, 0.1154, 0.6297], ["Be", 0.3767, 0.4121, 0.8079], ["P", 0.7634, 0.7454, 0.6232], ["O", 0.1524, 0.478, 0.96], ["O", 0.0995, 0.7269, 0.9611], ["O", 0.1515, 0.8598, 0.5292], ["O", 0.2274, 0.1015, 0.7984], ["O", 0.7007, 0.4421, 0.8048], ["Be", 0.7886, 0.2622, 0.7039], ["Be", 0.0461, 0.92, 0.8834], ["Be", 0.1917, 0.8067, 0.7419], ["Be", 0.7165, 0.3289, 0.5098], ["Be", 0.024, 0.8835, 0.5052], ["O", 0.0319, 0.7781, 0.4661], ["P", 0.4856, 0.7186, 0.8221], ["Be", 0.3233, 0.6155, 0.7631], ["O", 0.5828, 0.3368, 0.5219], ["O", 0.2061, 0.0662, 0.9669], ["O", 0.8829, 0.8704, 0.9856], ["Be", 0.2871, 0.2935, 0.5262], ["O", 0.3085, 0.6985, 0.9324], ["P", 0.2097, 0.7397, 0.5273], ["O", 0.9919, 0.6871, 0.7987], ["O", 0.8191, 0.3261, 0.6651], ["Be", 0.8168, 0.5517, 0.5185], ["O", 0.1153, 0.1491, 0.4304], ["O", 0.3111, 0.296, 0.8211], ["O", 0.0672, 0.8498, 0.7219], ["P", 0.1404, 0.9887, 0.8003], ["P", 0.6712, 0.8786, 0.4755], ["O", 0.0917, 0.5657, 0.4503], ["P", 0.7963, 0.8142, 0.8719], ["P", 0.0109, 0.9697, 0.7254], ["O", 0.7911, 0.8888, 0.4495], ["O", 0.7653, 0.1289, 0.7028], ["O", 0.1131, 0.5047, 0.809], ["Be", 0.0681, 0.1221, 0.6526], ["O", 0.8994, 0.5042, 0.8435], ["Be", 0.4666, 0.3161, 0.6541], ["O", 0.8761, 0.3725, 0.9869], ["O", 0.6005, 0.2506, 0.7824], ["O", 0.209, 0.8879, 0.7828], ["O", 0.6281, 0.7562, 0.4559], ["O", 0.3933, 0.2381, 0.6251], ["O", 0.9193, 0.8597, 0.8791], ["O", 0.724, 0.7879, 0.9092], ["O", 0.6752, 0.9655, 0.9587], ["O", 0.2282, 0.228, 0.4863], ["Be", 0.2315, 0.4011, 0.7417], ["P", 0.3796, 0.726, 0.688], ["Be", 0.6359, 0.1247, 0.7955], ["O", 0.9131, 0.8484, 0.5317], ["O", 0.4033, 0.3985, 0.6858], ["O", 0.5695, 0.067, 0.831], ["P", 0.6621, 0.3634, 0.768], ["O", 0.1838, 0.662, 0.7594], ["Be", 0.6218, 0.8397, 0.6865], ["O", 0.1037, 0.6524, 0.6143], ["Be", 0.1272, 0.131, 0.4777], ["O", 0.7134, 0.5286, 0.9609], ["O", 0.6027, 0.3117, 0.6522], ["O", 0.1037, 0.6416, 0.5212], ["Be", 0.0268, 0.4599, 0.8425], ["O", 0.8643, 0.0632, 0.5636], ["O", 0.3703, 0.6966, 0.8002], ["O", 0.5433, 0.9331, 0.8929], ["O", 0.2999, 0.4317, 0.9056], ["O", 0.3715, 0.4028, 0.525], ["Be", 0.4237, 0.4165, 0.9344], ["O", 0.5066, 0.3039, 0.9429], ["O", 0.3614, 0.894, 0.9878], ["P", 0.9874, 0.586, 0.6208], ["O", 0.4826, 0.6813, 0.8674], ["Be", 0.2744, 0.424, 0.6691], ["O", 0.8723, 0.948, 0.7262], ["O", 0.9895, 0.5182, 0.6605], ["O", 0.3888, 0.3491, 0.4401], ["O", 0.2842, 0.7227, 0.4873], ["O", 0.044, 0.0133, 0.4813], ["O", 0.3996, 0.6194, 0.7193], ["O", 0.4946, 0.5343, 0.9212], ["P", 0.1774, 0.4772, 0.9134], ["O", 0.6677, 0.5047, 0.8787], ["O", 0.5876, 0.9834, 0.4643], ["O", 0.7345, 0.8048, 0.663], ["O", 0.9249, 0.2767, 0.5764], ["O", 0.0366, 0.2107, 0.9586], ["O", 0.9076, 0.3734, 0.4406], ["O", 0.7465, 0.1895, 0.6108], ["P", 0.0271, 0.6504, 0.4809], ["P", 0.5006, 0.444, 0.5222], ["Be", 0.4493, 0.6762, 0.9187], ["O", 0.2965, 0.8102, 0.7103], ["P", 0.7501, 0.0218, 0.7299], ["O", 0.7223, 0.9156, 0.8469], ["O", 0.1399, 0.6047, 0.8985], ["O", 0.088, 0.4028, 0.887], ["Be", 0.8595, 0.4044, 0.571], ["O", 0.947, 0.5153, 0.5845], ["O", 0.4777, 0.4715, 0.8303], ["P", 0.7236, 0.3171, 0.6322], ["O", 0.0343, 0.0237, 0.77], ["O", 0.7449, 0.6482, 0.539], ["P", 0.2026, 0.2401, 0.8013], ["O", 0.0058, 0.5379, 0.742], ["O", 0.7969, 0.7093, 0.8429], ["O", 0.1796, 0.1821, 0.9036], ["O", 0.7796, 0.8402, 0.5895], ["O", 0.8917, 0.6907, 0.6287], ["Be", 0.6192, 0.8665, 0.9292], ["O", 0.6865, 0.8717, 0.5201], ["O", 0.8067, 0.4202, 0.526], ["O", 0.0358, 0.0162, 0.9205], ["O", 0.588, 0.6575, 0.8002], ["O", 0.0509, 0.0631, 0.6961], ["O", 0.7365, 0.0566, 0.7743], ["Be", 0.1275, 0.2702, 0.8745], ["O", 0.2779, 0.7034, 0.5647], ["Be", 0.7622, 0.4806, 0.8472], ["O", 0.7392, 0.4111, 0.6003], ["O", 0.6691, 0.6557, 0.6117], ["O", 0.245, 0.2433, 0.5671], ["O", 0.5269, 0.762, 0.9483], ["O", 0.1788, 0.2843, 0.7588], ["P", 0.2628, 0.2607, 0.6129], ["O", 0.3245, 0.6783, 0.6484], ["Be", 0.6479, 0.6009, 0.5684], ["O", 0.7364, 0.2362, 0.4758], ["Be", 0.0572, 0.5009, 0.6997], ["Be", 0.2384, 0.6754, 0.6104], ["O", 0.3362, 0.4658, 0.7651], ["O", 0.6501, 0.9405, 0.7173], ["O", 0.0942, 0.2564, 0.8295], ["Be", 0.6388, 0.5211, 0.9236], ["O", 0.5206, 0.515, 0.4803], ["O", 0.0897, 0.9825, 0.8417], ["P", 0.0715, 0.5977, 0.7767], ["P", 0.18, 0.7267, 0.923], ["Be", 0.7869, 0.7799, 0.5391], ["O", 0.5005, 0.7818, 0.6802], ["O", 0.1834, 0.4515, 0.7024], ["P", 0.8792, 0.1625, 0.5943], ["Be", 0.5726, 0.5202, 0.7988], ["O", 0.1825, 0.1742, 0.6366], ["O", 0.5139, 0.8578, 0.8212], ["P", 0.5852, 0.9467, 0.8503], ["O", 0.9038, 0.6033, 0.4861], ["P", 0.1115, 0.1147, 0.9365], ["Be", 0.8993, 0.6365, 0.8278], ["O", 0.1546, 0.8266, 0.8949], ["O", 0.3612, 0.4034, 0.9848], ["Be", 0.5281, 0.5278, 0.8706]]}, "definitions": "The barrier for holes is the channel's valence edge less the insulator's, and that for electrons is the insulator's conduction edge less the channel's. By our own rule, the glass's valence edge passes over one filled level for every 20 anions, which in oxides usually puts it 0.2 to 0.7 eV under the highest, and with nitrogen can put it further. Its conduction edge passes over up to as many empty levels that are spread over fewer than ten atoms.", "run_times": ["r²SCAN and HSE06 on the channel's crystal in our DFT code (8 atoms): 227 s on 16 vCPUs (AMD EPYC).", "melt, quench and vibrations of the glass with PET-MAD, 6 runs (130 atoms): 2,276 to 2,643 s each on 4 vCPUs (Intel Xeon).", "r²SCAN relaxation of the glass in our DFT code, 6 runs (130 atoms): 268 to 477 s each on 16 vCPUs (Intel Xeon).", "levels of the glass in our DFT code, once with HSE06 and twice with dielectric-dependent PBE0, 6 runs (130 atoms): 238 to 381 s each on 16 vCPUs (AMD EPYC, Intel Xeon).", "melt and quench of the insulator on the channel with PET-MAD, 10 runs (247 atoms): 961 to 1,421 s each on 16 vCPUs (AMD EPYC, Intel Xeon).", "r²SCAN relaxation of the stack in our DFT code, 10 runs (247 atoms): 267 to 644 s each on 16 vCPUs (Intel Xeon)."]}